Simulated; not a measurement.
{"property": "binding energies and charge levels of a defect pair", "host": "monoclinic ZrO₂", "formula": "ZrO2", "space_group": "P2_1/c", "defect": "Sr on a site of Zr next to a vacancy of O", "symbol": "Sr_Zr–v_O", "method": "The defects' values and the gaps are calculated by DFT, and not measured. The main ones are the hybrid HSE06's, with PBE0's and r²SCAN's beside them where those were obtained. The program is the DFT code, a plane-wave PAW code, at 420 eV, with one mean-value k-point in each supercell. In every functional the cell is held at r²SCAN's lattice, and the host's sites and the distances between them are r²SCAN's. At each charge r²SCAN relaxed many starts in the small cell (sites, bonds made or broken, spins and random moves), and the best of those in the main cell. HSE06 then relaxed the best few at the charges that might be stable, with further starts where a carrier might settle on one atom. PBE0, whose gap is wider, relaxed HSE06's lowest states again. Charged cells have Kumagai and Oba's correction (Phys. Rev. B 89, 195205), by our own code, with the static permittivity. Band edges are the perfect crystal's in the same functional, a hybrid's from a coarse mesh plus r²SCAN's change to a fine one, and they aren't shifted to the measured gap. As a check of the size, r²SCAN's lowest structures were relaxed again in the large cell. There is no spin–orbit coupling, dispersion term or vibrational energy. Each run's spin is collinear and fixed. Open shells with no net spin were tried only on dangling bonds in a covalent crystal, or where some moments had turned over by themselves. Holes on separate anions were mostly tried only with parallel spins, so their net spin is undecided.", "known_error": "Against 60 measured levels of pairs, most of them in Si and none a deep one in an oxide, this method's HSE06 missed by 0.09 eV on average and by at most 0.42, so close levels or spins may be in the wrong order, and 14 of the 60 came out metastable or at or beyond a band's edge. Against 18 measured binding energies HSE06 missed by 0.21 eV on average and by at most 0.74, nearly always binding too strongly. Other functionals' values weren't checked against measurements. Levels in wide-gap oxides and nitrides are probably less sure, since they move with the share of exact exchange. The large cell moved about 95% of r²SCAN's levels and bindings by 0.09 eV or less, though it tends to move a layered host's further. Searching 61 defects again, with three times the random moves, found a lower state in HSE06 for 5 of them, by 0.2 to 0.5 eV, and at 7 of 183 stable charges.", "definitions": "The two parts are nearest neighbours of their kinds of site, and an interstitial lies beside its partner or on an atom beside it. A binding energy is the separate parts' energy less the pair's, so it's positive where they attract. At a fixed charge the parts share it in the cheapest way that their counted states allow, which may leave a hole (h⁺) or an electron (e⁻) to the crystal. At a given Fermi level each has its own stable charge, and electrons come and go at that level. A neutral defect is the lowest of its neutral state and its charged ones with their carriers given to the crystal, at the band's edge or self-trapped. Each charge has the lowest sites, shape and spin that were found for it, so a level may join states on unlike sites. Levels are thermodynamic. Stable charges, structures and unlabelled values are HSE06's. A level at or just beyond an edge is of a localised state, and may lie inside the real gap, above all where HSE06's is too narrow. Another functional's values are for the same charges, from its own valence band, and may lie outside its own gap. They're left out where no such state was obtained in it, or its lowest isn't counted. A state isn't counted if a carrier has over 30% of its weight spread on the far half of the atoms, so shallow, hydrogen-like levels are missing, and such a donor or acceptor shows as charged across the gap. Nor is one in which the host breaks down at an extreme charge, by joining its anions with more holes than the parts bring or by further atoms leaving their sites, though most that have a milder charge's shape do count, as do most pairs with v_O at +2. Such states weren't searched in full. A state's energy is its cell's less the perfect cell's, with its electrons exchanged at the valence band's top and no reservoir for its atoms. Its nearest atoms are in Å from its middle. An atom's moment is the spin in its share of the cell, which can be a neighbour's dangling bond's. A small v is a vacancy.", "notes_with_values_in_HSE06_unless_they_name_another_method": ["Some of these results are doubtful; see the notes after them."], "band_gap_eV": {"HSE06": 5.21, "PBE0": 5.97, "r2SCAN": 4.16}, "binding_energies": {"at_fixed_charge": [{"reaction": "Sr_Zr(0) + v_O(+2) → Sr_Zr–v_O(+2)", "binding_eV": {"HSE06": 0.92, "PBE0": 0.94, "r2SCAN": 0.93, "r2SCAN_in_the_large_cell": 0.91}}, {"reaction": "Sr_Zr(-2) + v_O(+2) → Sr_Zr–v_O(0)", "binding_eV": {"HSE06": 1.7, "PBE0": 1.71, "r2SCAN": 1.75, "r2SCAN_in_the_large_cell": 1.77}}, {"reaction": "Sr_Zr(-2) + v_O(+1) → Sr_Zr–v_O(-1)", "binding_eV": {"HSE06": 1.06, "PBE0": 1.06, "r2SCAN": 1.11, "r2SCAN_in_the_large_cell": 1.13}}, {"reaction": "Sr_Zr(-2) + v_O(0) → Sr_Zr–v_O(-2)", "binding_eV": {"HSE06": 0.27, "PBE0": 0.27, "r2SCAN": 0.35, "r2SCAN_in_the_large_cell": 0.35}}], "by_fermi_level_in_HSE06": [{"fermi_level": "the host's own trapped hole's", "reaction": "Sr_Zr(+2) + v_O(+2) + 2 e⁻ → Sr_Zr–v_O(+2)", "doubt": "Undecided, since in HSE06 it would move by -0.8 eV with the rearranged states that aren't counted.", "binding_eV": {"HSE06": 0.56}}, {"fermi_level": "mid-gap", "reaction": "Sr_Zr(-2) + v_O(+2) → Sr_Zr–v_O(0)", "binding_eV": {"HSE06": 1.7}}, {"fermi_level": "the conduction band's bottom", "reaction": "Sr_Zr(-2) + v_O(-1) → Sr_Zr–v_O(-2) + e⁻", "binding_eV": {"HSE06": 0.03}}], "between_neutral_defects_in_HSE06": {"binding_eV": {"HSE06": 6.82}, "with_their_carriers_in_the_crystal": []}, "further_apart_in_r2SCAN": {"charge": 0, "about": "Some pairings beyond nearest neighbours, on the nearest pair's kinds of site, each relaxed once at its spin, with no search. A negative energy means that it's bound more strongly.", "pairings": [{"sites_apart_Å": 3.61, "energy_above_the_nearest_pair_eV": {"r2SCAN": 0.89}}, {"sites_apart_Å": 3.75, "energy_above_the_nearest_pair_eV": {"r2SCAN": 1.23}}, {"sites_apart_Å": 3.96, "energy_above_the_nearest_pair_eV": {"r2SCAN": 1.02}}, {"sites_apart_Å": 4.31, "energy_above_the_nearest_pair_eV": {"r2SCAN": 1.18}}, {"sites_apart_Å": 4.57, "energy_above_the_nearest_pair_eV": {"r2SCAN": 1.13}}, {"sites_apart_Å": 4.81, "energy_above_the_nearest_pair_eV": {"r2SCAN": 1.02}}, {"sites_apart_Å": 4.91, "energy_above_the_nearest_pair_eV": {"r2SCAN": 1.22}}, {"sites_apart_Å": 5.02, "energy_above_the_nearest_pair_eV": {"r2SCAN": 1.18}}]}}, "stable_charges_in_HSE06": [2, 0, -1, -2], "charge_transition_levels": [{"transition": "(+2/0)", "above_valence_band_eV": {"HSE06": 0.89, "PBE0": 1.28, "r2SCAN": 0.11, "r2SCAN_in_the_large_cell": 0.1}, "below_conduction_band_in_HSE06_eV": 4.32}, {"transition": "(0/-1)", "above_valence_band_eV": {"HSE06": 4.3, "PBE0": 4.69, "r2SCAN": 3.5, "r2SCAN_in_the_large_cell": 3.5}, "below_conduction_band_in_HSE06_eV": 0.91}, {"transition": "(-1/-2)", "above_valence_band_eV": {"HSE06": 4.82, "PBE0": 5.21, "r2SCAN": 4.1, "r2SCAN_in_the_large_cell": 4.11}, "below_conduction_band_in_HSE06_eV": 0.39}], "levels_of_metastable_charges_between": [{"transition": "(+2/+1)", "above_valence_band_eV": {"HSE06": 1.24}, "below_conduction_band_in_HSE06_eV": 3.97}, {"transition": "(+1/0)", "above_valence_band_eV": {"HSE06": 0.54}, "below_conduction_band_in_HSE06_eV": 4.67}], "levels_at_or_just_beyond_an_edge_in_HSE06": [{"transition": "(-2/-3)", "above_valence_band_eV": {"HSE06": 5.25, "PBE0": 5.66, "r2SCAN": 4.41, "r2SCAN_in_the_large_cell": 4.45}, "below_conduction_band_in_HSE06_eV": -0.05, "below_conduction_band_in_PBE0_eV": 0.31}], "parts_alone": {"Sr_Zr": {"stable_charges_in_HSE06": [2, 0, -2], "charge_transition_levels": [{"transition": "(+2/0)", "above_valence_band_eV": {"HSE06": 0.35, "PBE0": 0.72}, "below_conduction_band_in_HSE06_eV": 4.86}, {"transition": "(0/-2)", "above_valence_band_eV": {"HSE06": 1.28, "PBE0": 1.67, "r2SCAN": 0.52, "r2SCAN_in_the_large_cell": 0.53}, "below_conduction_band_in_HSE06_eV": 3.93}], "levels_of_metastable_charges_between": [{"transition": "(+2/+1)", "above_valence_band_eV": {"HSE06": 0.53, "PBE0": 0.91}, "below_conduction_band_in_HSE06_eV": 4.68}, {"transition": "(+1/0)", "above_valence_band_eV": {"HSE06": 0.17, "PBE0": 0.54, "r2SCAN": -0.39, "r2SCAN_in_the_large_cell": -0.35}, "below_conduction_band_in_HSE06_eV": 5.03}, {"transition": "(0/-1)", "above_valence_band_eV": {"HSE06": 1.52, "PBE0": 1.9, "r2SCAN": 0.61, "r2SCAN_in_the_large_cell": 0.63}, "below_conduction_band_in_HSE06_eV": 3.69}, {"transition": "(-1/-2)", "above_valence_band_eV": {"HSE06": 1.05, "PBE0": 1.43, "r2SCAN": 0.42, "r2SCAN_in_the_large_cell": 0.43}, "below_conduction_band_in_HSE06_eV": 4.16}]}, "v_O": {"stable_charges_in_HSE06": [2, 1, 0, -1], "charge_transition_levels": [{"transition": "(+2/+1)", "above_valence_band_eV": {"HSE06": 3.66, "PBE0": 4.04, "r2SCAN": 2.86, "r2SCAN_in_the_large_cell": 2.86}, "below_conduction_band_in_HSE06_eV": 1.55}, {"transition": "(+1/0)", "above_valence_band_eV": {"HSE06": 4.03, "PBE0": 4.41, "r2SCAN": 3.33, "r2SCAN_in_the_large_cell": 3.33}, "below_conduction_band_in_HSE06_eV": 1.18}, {"transition": "(0/-1)", "above_valence_band_eV": {"HSE06": 4.97, "PBE0": 5.37, "r2SCAN": 4.14, "r2SCAN_in_the_large_cell": 4.15}, "below_conduction_band_in_HSE06_eV": 0.24}], "levels_at_or_just_beyond_an_edge_in_HSE06": [{"transition": "(-1/-2)", "above_valence_band_eV": {"HSE06": 5.28, "PBE0": 5.69, "r2SCAN": 4.4, "r2SCAN_in_the_large_cell": 4.41}, "below_conduction_band_in_HSE06_eV": -0.07, "below_conduction_band_in_PBE0_eV": 0.28}]}}, "states": [{"method": "HSE06", "charge": 2, "stable_for_fermi_levels_eV": [0.0, 0.89], "net_spin_μB": 0, "structure": "One Sr lies on a 7-fold site of Zr, with 6 O at 2.30 to 2.46 Å. A 3-fold site of O is empty, 1.94 Å from the Sr. Of the host's other atoms, these have drawn together: O–O from 2.80 to 1.44 Å. Of the host's other atoms, these have drawn apart: Zr–O from 2.16 to 3.00 Å.", "energy_eV": {"HSE06": 1209.134}, "of_which_Kumagai_Oba_correction_eV": 0.217, "nearest_atoms": ["Sr 0.84 -0.47 0.17", "O -2.76 0.87 -0.93", "Zr -2.13 2.17 0.65", "O 1.72 1.02 1.68", "O -0.05 -1.43 -1.79", "Zr -1.63 -0.32 -2.25", "O -0.72 -1.78 1.39", "O 2.13 1.07 -1.15", "O 2.54 -1.80 -0.97", "O 2.05 -1.78 1.86", "O -1.19 1.16 2.23", "O -0.26 2.96 0.75", "O -0.38 1.25 -2.73", "O -2.68 -1.80 -0.86", "O -0.83 -1.44 2.79"], "next_state_found": {"method": "HSE06", "higher_by_eV": {"HSE06": 0.28}, "net_spin_μB": 0, "structure": "One Sr lies on a 7-fold site of Zr, with 7 O at 2.31 to 2.99 Å. A 3-fold site of O is empty, 1.87 Å from the Sr. Of the host's other atoms, these have drawn together: O–O from 2.58 to 1.47 Å. Of the host's other atoms, these have drawn apart: O–Zr from 2.05 to 2.76 Å."}}, {"method": "HSE06", "charge": 1, "stable_for_fermi_levels_eV": null, "net_spin_μB": 1, "structure": "One Sr lies on a 7-fold site of Zr, with 7 O at 2.29 to 3.01 Å. A 3-fold site of O is empty, 1.87 Å from the Sr. Its largest moments, in μB, are 0.74 on O and 0.19 on O.", "energy_eV": {"HSE06": 1210.373}, "of_which_Kumagai_Oba_correction_eV": -0.003}, {"method": "HSE06", "charge": 0, "stable_for_fermi_levels_eV": [0.89, 4.3], "net_spin_μB": 0, "structure": "One Sr lies on a 7-fold site of Zr, with 6 O at 2.28 to 2.50 Å. A 3-fold site of O is empty, 1.87 Å from the Sr.", "energy_eV": {"HSE06": 1210.91}, "of_which_Kumagai_Oba_correction_eV": 0, "nearest_atoms": ["Sr 0.80 -0.46 0.17", "O -2.73 0.89 -0.95", "O -0.34 -2.29 0.91", "Zr -2.10 2.16 0.64", "O 1.77 1.02 1.66", "Zr -1.60 -0.31 -2.28", "O 0.06 -1.31 -1.94", "O -1.08 1.08 2.16", "O 2.16 1.07 -1.16", "O 2.12 -1.74 1.85", "O 2.57 -1.80 -0.97", "O -0.37 1.31 -2.73", "O -0.24 2.97 0.74", "O -2.63 -1.78 -0.90"]}, {"method": "HSE06", "charge": -1, "stable_for_fermi_levels_eV": [4.3, 4.82], "net_spin_μB": 1, "structure": "One Sr lies on a 7-fold site of Zr, with 6 O at 2.29 to 2.53 Å. A 3-fold site of O is empty, 1.84 Å from the Sr. Its largest moments, in μB, are 0.29 on Zr, 0.23 on Zr and 0.15 on Sr.", "energy_eV": {"HSE06": 1215.212}, "of_which_Kumagai_Oba_correction_eV": 0.141, "nearest_atoms": ["Sr 0.78 -0.45 0.17", "Zr -2.04 2.03 0.54", "Zr -1.58 -0.24 -2.19", "O -0.31 -2.32 0.91", "O 1.78 1.01 1.68", "O 0.09 -1.32 -1.95", "O 2.18 1.07 -1.15", "O -3.01 0.94 -1.08", "O 2.59 -1.81 -0.96", "O 2.14 -1.75 1.87", "O -1.11 1.16 2.27", "O -0.36 1.33 -2.75", "O -0.22 2.99 0.77", "O -2.64 -1.77 -0.87"]}, {"method": "HSE06", "charge": -2, "stable_for_fermi_levels_eV": [4.82, 5.21], "net_spin_μB": 0, "structure": "One Sr lies on a 7-fold site of Zr, with 6 O at 2.30 to 2.55 Å. A 3-fold site of O is empty, 1.85 Å from the Sr.", "energy_eV": {"HSE06": 1220.029}, "of_which_Kumagai_Oba_correction_eV": 0.43, "nearest_atoms": ["Sr 0.78 -0.46 0.17", "Zr -1.97 1.92 0.46", "Zr -1.55 -0.18 -2.14", "O -0.29 -2.35 0.90", "O 1.78 1.02 1.68", "O 0.11 -1.31 -1.96", "O 2.20 1.07 -1.16", "O 2.61 -1.81 -0.97", "O 2.15 -1.76 1.88", "O -3.14 0.95 -1.14", "O -1.12 1.20 2.31", "O -0.20 3.00 0.77", "O -0.35 1.35 -2.78"], "next_state_found": {"method": "HSE06", "higher_by_eV": {"HSE06": 0.13}, "net_spin_μB": 0, "structure": "One Sr lies on a 7-fold site of Zr, with 6 O at 2.28 to 2.47 Å. A 4-fold site of O is empty, 1.99 Å from the Sr."}}, {"method": "HSE06", "charge": -3, "stable_for_fermi_levels_eV": null, "net_spin_μB": 1, "structure": "One Sr lies on a 7-fold site of Zr, with 6 O at 2.30 to 2.56 Å. A 3-fold site of O is empty, 1.83 Å from the Sr. Its largest moments, in μB, are 0.44 on Zr.", "energy_eV": {"HSE06": 1225.283}, "of_which_Kumagai_Oba_correction_eV": 0.83}, {"method": "HSE06", "charge": -4, "stable_for_fermi_levels_eV": null, "net_spin_μB": 0, "structure": "One Sr lies on a 7-fold site of Zr, with 6 O at 2.30 to 2.58 Å. A 3-fold site of O is empty, 1.81 Å from the Sr.", "energy_eV": {"HSE06": 1230.84}, "of_which_Kumagai_Oba_correction_eV": 1.361}], "search": {"charges_tried": [-6, -5, -4, -3, -2, -1, 0, 1, 2], "r2SCAN_relaxations_in_the_small_cell": 516, "r2SCAN_relaxations_in_the_main_cell": 29, "HSE06_relaxations": 24}, "host_crystal": {"lattice": "relaxed in r²SCAN", "primitive_cell_Å": ["5.1540 0.0000 -0.0098", "0.0000 5.2256 0.0000", "-0.8618 0.0000 5.2606"], "atoms_Å": ["Zr 0.9036 0.2201 1.5249", "Zr 3.3885 5.0055 3.7259", "Zr 3.8195 2.8328 1.0956", "Zr 0.4727 2.3927 4.1552", "O -0.1904 3.8812 2.7459", "O 4.4826 1.3444 2.5049", "O 4.0516 1.2684 5.1352", "O 0.2405 3.9572 0.1156", "O 1.6574 0.8734 3.4432", "O 2.6348 4.3522 1.8076", "O 2.2039 3.4861 4.4379", "O 2.0883 1.7394 0.8129"], "static_permittivity_in_r2SCAN_xx_yy_zz": [22.5, 21.0, 16.8], "supercells": {"small": {"atoms": 72, "nearest_image_Å": 9.6}, "main": {"atoms": 144, "nearest_image_Å": 12.5, "matrix": [[-1, -2, -1], [1, -2, 1], [-2, 1, 1]], "k_point": [0.23, -0.23, 0.208]}, "large": {"atoms": 288, "nearest_image_Å": 16}}}, "notes_on_the_results": {"notes_with_values_in_HSE06_unless_they_name_another_method": ["Sr_Zr–v_O(+2) has more bonds between the host's anions than at 0, so its further holes may be held by the rearranged host as much as by the defect.", "Sr_Zr(+2) has more bonds between the host's anions than at -2, so its further holes may be held by the rearranged host as much as by the defect.", "Sr_Zr(0) has more of the host's atoms off their sites than at -2, so its further carriers may be held by the rearranged host as much as by the defect.", "Sr_Zr(+1) has a state in which atoms of the host have joined or left their sites to take the further holes, which isn't counted. It would lie under the less positive charges for a Fermi level below 0.81 eV.", "Sr_Zr(+2) has a state in which atoms of the host have joined or left their sites to take the further holes, which isn't counted. It would lie under the less positive charges for a Fermi level below 0.77 eV. The state that is given lies 0.84 eV above it.", "In HSE06 the host traps a hole by itself, 0.17 eV from the band's edge, so a further one that a defect holds no more than 0.05 eV deeper isn't counted."]}, "run_times": ["search of many r²SCAN relaxations, four at a time, in the small cell, 14 runs (71 to 72 atoms): 702 to 1,762 s each on 16 vCPUs (AMD EPYC).", "r²SCAN relaxation, in the main cell, 38 runs: 39 to 442 s each on 8 vCPUs (AMD EPYC, Intel Xeon).", "HSE06 band edges, in the primitive cell (12 atoms): 15 s on 32 vCPUs (AMD EPYC).", "r²SCAN band edges, in the primitive cell, 2 runs (12 atoms): 4 to 33 s each on 32 vCPUs (AMD EPYC).", "HSE06 relaxation, in the main cell, 25 runs: 6 to 31 s each on one H100.", "r²SCAN relaxation, in the large cell, 6 runs: 4 to 20 s each on one H100.", "PBE0 relaxation, in the main cell, 6 runs: 5 to 11 s each on one H100.", "PBE0 band edges, in the primitive cell (12 atoms): 13 s on 32 vCPUs (AMD EPYC)."]}